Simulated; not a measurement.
{"material": "amorphous SiO₂/largely crystalline HfO₂ with an oxide layer of 50% Dy and 50% La", "family": "dipole layers between amorphous silica and largely crystalline hafnia", "design": {"dopant": "La", "codopant": "Dy", "share": 50}, "added_cations_1e14_per_cm2": {"Dy": 3.63, "La": 3.63}, "method": "Learned potentials made this structure. NEP89 quenched the two films, and PET-MAD relaxed them, and then, with every mass set to 25 u, melted the middle of the stack at 5000 K, held it at 3200 K for 4.5 ps, cooled it to 1400 K in 9 ps and then to 100 K, and relaxed it. r²SCAN in our DFT code at 500 eV (PAW, Γ point, dipole correction) then relaxed it for up to 12 steps, towards 0.12 eV/Å. Atoms tagged 0 stayed where the potentials put them, and those tagged 2 moved as one body. The undoped stacks' and crystalline oxides' values were calculated beforehand in our DFT code, with the same PAW files. A threshold shift is the vacuum step of a blank, which is the same stack with a layer of HfO₂, less this stack's. The learned potential is poor for open 4f shells, so it melted Y in place of Dy, and only the DFT relaxation tells the two apart. There Dy is trivalent, with its 4f electrons held in the core, so their levels are left out of the gap.", "check_against_measurements": "This method missed its check: for six elements, differences between mean shifts were 0.32 V off, where 0.25 was allowed and predicting no change gives 0.44. That supports a large change's direction, and not its size. The other quantities are unchecked. Measured with Dy alone, in other stacks: about −0.25 V from a 1 nm cap, of which an unknown share reached the interface (Van Elshocht et al., Journal of Vacuum Science and Technology B 27, 209, 2009).", "limits": "There is no silicon channel, gate metal or fixed charge, and the layer was put at the interface by hand. The potentials have no explicit long-range electrostatics. PET-MAD's energies favour large dipoles more than r²SCAN's do, so it probably exaggerates differences between layers. The slab's free faces can set its gap. The melt's height is fixed by an assumed volume for each oxide, which the added thickness mostly repeats.", "note": "This is one small glass. Its step scatters from glass to glass by 0.6 to 1.2 V, depending on the layer, so only the mean of many is a prediction. A state's shares are as our DFT code divides it among the atoms, and another division would give other shares.", "caution": "Some of these results are doubtful; see the notes after them.", "zero_of_the_shifts": "The blank only adds HfO₂ to HfO₂, which should shift nothing, yet its vacuum step lies 0.26 ± 0.05 V from that of the stack with no layer, for an unknown cause. So the zero of these shifts is unsure by about that much, and those from the blank were mostly more negative than the measured ones.", "threshold_shift_of_all_cells_V": {"mean": -0.479, "standard_error": 0.073, "cells": 128, "mean_from_the_stack_with_no_layer": -0.215}, "r2SCAN": {"vacuum_step_hafnia_less_silica_eV": -0.708, "slab_gap_eV": 4.254, "highest_filled_state_shares": {"O": 0.95, "Si": 0.0, "Hf": 0.05, "La": 0.0, "Dy": 0.0}, "lowest_empty_state_shares": {"O": 0.45, "Si": 0.05, "Hf": 0.02, "La": 0.41, "Dy": 0.06}, "threshold_shift_V": -0.911, "largest_force_left_eV_per_angstrom": 0.085, "dopants": {"Dy": {"effective_coordination_number": 5.1, "oxygen_bond_angstrom": 2.253, "share_of_its_oxygens_on_Si": 0.5, "share_of_its_oxygens_on_Hf": 0.5}, "La": {"effective_coordination_number": 4.63, "oxygen_bond_angstrom": 2.356, "share_of_its_oxygens_on_Si": 0.31, "share_of_its_oxygens_on_Hf": 0.62}}, "Si_O_Si_bridges": 43, "oxygens_on_one_Si": 10, "O_O_bonds": 0}, "structure_from_the_learned_potentials": {"cell_angstrom": [10.5, 10.5, 30.0], "elements": "O O O O O O Si Si O Si Si O Si Si O O O Si O O O O O Si O Si O O O O O O Si O O Si Si Si O Si O O O O Si O O O Si O O Si Si Si O Si O O O Si O Si O O O Si O O O Si O O O Hf O Hf O O Hf O O O O O Hf Hf O O O O O O Hf O Hf O O O O Hf O O O O O O Hf Hf Hf Hf O O Hf O O O Hf Hf O O O Hf O O O Hf Hf Hf O Hf O O O Hf Hf O O Hf O O O O O Hf O La O Dy Dy Dy Dy O O La O O O La O O O O La O", "tags": "01001011010111000000111110000110010111011001010100001110001000111111111121122112221212221211211211112221111212112222212221212222212112111211211111111111111111111111", "positions_angstrom": [[6.141, 8.973, 7.774], [1.466, 2.466, 10.453], [9.391, 1.949, 9.534], [10.166, 5.298, 6.728], [0.941, 8.009, 10.499], [6.963, 2.756, 8.886], [8.326, 3.242, 9.708], [9.395, 10.421, 13.059], [1.742, 6.793, 5.956], [4.693, 8.604, 10.8], [8.683, 5.002, 7.334], [8.991, 0.472, 11.551], [5.339, 4.999, 12.963], [3.595, 7.546, 13.188], [5.403, 3.307, 6.929], [3.148, 7.397, 8.133], [1.824, 9.548, 8.457], [3.17, 6.574, 6.728], [3.683, 3.306, 8.906], [4.172, 9.455, 9.523], [6.262, 8.77, 11.283], [4.395, 3.981, 13.793], [8.851, 8.011, 10.925], [2.848, 3.249, 10.448], [4.473, 7.037, 10.49], [0.199, 6.823, 6.478], [8.494, 9.266, 7.05], [4.538, 7.1, 6.0], [6.724, 8.22, 5.479], [3.704, 2.524, 11.726], [3.407, 1.8, 14.516], [7.877, 6.436, 7.112], [0.592, 8.653, 9.044], [2.4, 4.824, 10.948], [10.077, 9.801, 9.527], [9.041, 0.413, 9.935], [10.294, 7.818, 11.65], [7.585, 6.172, 14.283], [7.638, 0.006, 9.288], [7.412, 7.627, 11.504], [4.899, 6.544, 13.227], [3.407, 5.007, 6.98], [8.854, 4.558, 8.907], [0.061, 6.259, 12.032], [5.357, 8.448, 6.417], [6.791, 4.897, 13.668], [4.016, 9.436, 6.759], [5.772, 1.688, 13.199], [8.147, 7.855, 6.268], [7.968, 3.675, 6.648], [6.979, 1.038, 6.941], [7.304, 10.127, 7.762], [4.254, 2.353, 13.263], [5.507, 5.83, 10.296], [7.884, 10.426, 13.823], [4.506, 4.257, 7.895], [0.11, 7.644, 7.88], [5.345, 5.358, 8.809], [7.68, 7.288, 13.088], [3.329, 9.028, 8.207], [9.567, 7.525, 5.5], [6.842, 2.643, 7.276], [8.443, 3.479, 11.27], [2.337, 6.581, 12.949], [3.79, 8.787, 12.14], [6.987, 1.314, 14.258], [5.261, 4.666, 11.396], [8.046, 2.45, 14.54], [6.99, 6.345, 10.637], [1.483, 5.412, 12.187], [10.164, 8.936, 12.882], [3.583, 8.256, 14.614], [10.453, 3.437, 24.52], [3.503, 9.202, 19.107], [10.377, 5.132, 20.753], [10.452, 10.127, 22.994], [5.202, 9.009, 22.707], [6.986, 2.441, 20.564], [5.169, 6.593, 20.387], [5.201, 6.287, 22.508], [5.202, 3.757, 22.698], [6.95, 3.438, 24.517], [3.493, 10.396, 20.809], [8.702, 9.012, 22.701], [5.236, 1.324, 20.441], [6.952, 4.876, 22.988], [10.454, 6.243, 24.459], [10.45, 0.994, 24.471], [8.649, 7.984, 19.002], [1.701, 9.007, 22.702], [5.24, 0.089, 18.814], [3.462, 5.137, 20.848], [1.701, 7.535, 24.091], [3.684, 9.658, 16.962], [3.389, 3.827, 19.196], [8.703, 3.762, 22.705], [3.452, 7.698, 20.633], [10.458, 10.405, 20.852], [8.659, 5.422, 18.604], [6.93, 9.165, 19.166], [5.209, 1.036, 22.51], [8.702, 6.29, 22.505], [3.449, 8.683, 24.522], [6.923, 10.423, 20.845], [7.108, 8.868, 17.129], [10.424, 2.428, 20.508], [6.919, 3.899, 19.077], [1.702, 2.288, 24.096], [8.708, 6.509, 20.4], [5.201, 7.536, 24.094], [2.656, 5.832, 15.911], [6.14, 0.883, 15.614], [10.454, 4.874, 22.988], [3.452, 6.241, 24.463], [1.706, 6.284, 22.505], [10.45, 8.684, 24.518], [3.452, 10.121, 22.993], [10.449, 9.165, 19.067], [6.951, 6.244, 24.462], [6.952, 8.685, 24.52], [8.703, 1.042, 22.51], [1.667, 1.26, 20.39], [1.704, 3.755, 22.701], [5.172, 7.977, 18.805], [3.453, 3.435, 24.518], [3.453, 4.873, 22.988], [8.701, 7.54, 24.09], [5.203, 2.29, 24.092], [3.454, 0.993, 24.463], [8.717, 1.319, 20.354], [1.698, 1.035, 22.513], [6.98, 5.141, 20.751], [8.748, 10.46, 18.899], [6.952, 10.128, 22.995], [0.044, 3.87, 19.003], [0.047, 7.673, 20.479], [3.607, 3.441, 16.998], [8.702, 2.289, 24.097], [1.672, 10.4, 18.888], [1.751, 5.163, 18.886], [6.956, 0.995, 24.47], [1.73, 2.638, 18.835], [5.19, 2.654, 18.822], [1.759, 6.555, 20.349], [10.391, 1.057, 13.549], [5.668, 9.068, 15.47], [1.047, 4.138, 13.095], [4.471, 1.39, 16.943], [8.596, 3.606, 16.204], [8.551, 7.211, 16.981], [10.354, 2.57, 11.901], [6.684, 6.858, 15.471], [8.875, 5.695, 15.136], [4.869, 5.374, 16.45], [0.112, 3.823, 16.908], [10.301, 8.471, 17.042], [5.068, 5.244, 18.816], [1.915, 7.977, 16.276], [6.903, 7.667, 20.638], [1.923, 7.896, 18.646], [6.698, 4.086, 17.013], [3.449, 2.408, 20.657], [1.848, 3.74, 15.409], [8.663, 2.828, 18.645]]}, "structure_after_r2SCAN": {"cell_angstrom": [10.5, 10.5, 30.0], "elements": "O O O O O O Si Si O Si Si O Si Si O O O Si O O O O O Si O Si O O O O O O Si O O Si Si Si O Si O O O O Si O O O Si O O Si Si Si O Si O O O Si O Si O O O Si O O O Si O O O Hf O Hf O O Hf O O O O O Hf Hf O O O O O O Hf O Hf O O O O Hf O O O O O O Hf Hf Hf Hf O O Hf O O O Hf Hf O O O Hf O O O Hf Hf Hf O Hf O O O Hf Hf O O Hf O O O O O Hf O La O Dy Dy Dy Dy O O La O O O La O O O O La O", "tags": "01001011010111000000111110000110010111011001010100001110001000111111111121122112221212221211211211112221111212112222212221212222212112111211211111111111111111111111", "positions_angstrom": [[6.141, 8.973, 7.774], [1.452, 2.53, 10.485], [9.391, 1.949, 9.534], [10.166, 5.298, 6.728], [1.011, 8.005, 10.47], [6.963, 2.756, 8.886], [8.329, 3.24, 9.71], [9.494, 10.364, 13.009], [1.742, 6.793, 5.956], [4.756, 8.597, 10.764], [8.683, 5.002, 7.334], [9.014, 0.452, 11.542], [5.488, 4.912, 12.872], [3.752, 7.474, 13.138], [5.403, 3.307, 6.929], [3.148, 7.397, 8.133], [1.824, 9.548, 8.457], [3.17, 6.574, 6.728], [3.683, 3.306, 8.906], [4.172, 9.455, 9.523], [6.345, 8.776, 11.153], [4.55, 3.91, 13.71], [8.944, 7.94, 10.795], [2.878, 3.234, 10.451], [4.518, 7.026, 10.479], [0.199, 6.823, 6.478], [8.494, 9.266, 7.05], [4.538, 7.1, 6.0], [6.724, 8.22, 5.479], [3.76, 2.46, 11.678], [3.624, 1.71, 14.467], [7.877, 6.436, 7.112], [0.592, 8.653, 9.044], [2.532, 4.827, 10.952], [10.077, 9.801, 9.527], [9.047, 0.419, 9.928], [10.35, 7.76, 11.588], [7.674, 6.224, 14.139], [7.638, 0.006, 9.288], [7.488, 7.627, 11.368], [5.01, 6.443, 13.083], [3.407, 5.007, 6.98], [8.854, 4.558, 8.907], [0.142, 6.21, 11.963], [5.357, 8.448, 6.417], [6.944, 4.896, 13.559], [4.016, 9.436, 6.759], [5.927, 1.668, 13.047], [8.147, 7.855, 6.268], [7.968, 3.675, 6.648], [6.979, 1.038, 6.941], [7.304, 10.127, 7.762], [4.392, 2.299, 13.182], [5.55, 5.812, 10.283], [7.991, 10.418, 13.786], [4.506, 4.257, 7.895], [0.11, 7.644, 7.88], [5.345, 5.358, 8.809], [7.756, 7.336, 12.951], [3.329, 9.028, 8.207], [9.567, 7.525, 5.5], [6.842, 2.643, 7.276], [8.45, 3.475, 11.269], [2.411, 6.62, 12.906], [3.925, 8.772, 12.152], [7.18, 1.391, 14.098], [5.382, 4.578, 11.309], [8.311, 2.499, 14.196], [7.04, 6.332, 10.55], [1.582, 5.412, 12.159], [10.198, 8.857, 12.823], [3.89, 8.094, 14.597], [10.534, 3.547, 24.255], [3.604, 9.313, 18.834], [10.443, 5.238, 20.501], [10.532, 10.237, 22.729], [5.282, 9.119, 22.442], [7.06, 2.56, 20.326], [5.251, 6.711, 20.143], [5.281, 6.397, 22.243], [5.283, 3.868, 22.433], [7.03, 3.548, 24.252], [3.58, 10.506, 20.532], [8.782, 9.122, 22.436], [5.32, 1.426, 20.188], [7.032, 4.986, 22.723], [10.534, 6.353, 24.194], [10.53, 1.104, 24.206], [8.741, 8.092, 18.782], [1.781, 9.118, 22.438], [5.351, 0.179, 18.561], [3.54, 5.257, 20.594], [1.781, 7.645, 23.826], [3.778, 9.824, 16.71], [3.466, 3.926, 18.964], [8.783, 3.872, 22.44], [3.541, 7.825, 20.369], [10.538, 10.511, 20.585], [8.731, 5.524, 18.369], [7.02, 9.27, 18.925], [5.29, 1.146, 22.245], [8.782, 6.4, 22.24], [3.529, 8.793, 24.257], [7.015, 10.539, 20.586], [7.25, 8.962, 16.897], [10.504, 2.526, 20.251], [6.986, 4.013, 18.836], [1.782, 2.398, 23.831], [8.791, 6.612, 20.156], [5.281, 7.646, 23.829], [2.65, 5.956, 15.774], [6.388, 1.11, 15.51], [10.534, 4.984, 22.723], [3.532, 6.351, 24.198], [1.786, 6.395, 22.24], [10.53, 8.795, 24.253], [3.532, 10.232, 22.728], [10.522, 9.275, 18.828], [7.031, 6.354, 24.197], [7.032, 8.796, 24.255], [8.783, 1.152, 22.245], [1.75, 1.354, 20.12], [1.784, 3.865, 22.436], [5.258, 8.052, 18.504], [3.533, 3.545, 24.254], [3.533, 4.983, 22.724], [8.781, 7.65, 23.825], [5.284, 2.4, 23.827], [3.534, 1.103, 24.198], [8.783, 1.433, 20.093], [1.778, 1.145, 22.248], [7.065, 5.26, 20.502], [8.824, 10.564, 18.647], [7.032, 10.238, 22.73], [0.106, 3.971, 18.78], [0.154, 7.775, 20.216], [3.732, 3.603, 16.795], [8.782, 2.399, 23.832], [1.753, 10.485, 18.624], [1.818, 5.243, 18.655], [7.036, 1.105, 24.206], [1.809, 2.726, 18.552], [5.272, 2.753, 18.585], [1.857, 6.666, 20.084], [10.56, 0.938, 13.469], [5.852, 9.229, 15.27], [1.133, 4.142, 13.063], [4.59, 1.533, 16.694], [8.624, 3.672, 15.975], [8.66, 7.278, 16.778], [10.353, 2.579, 11.959], [6.781, 6.95, 15.296], [8.983, 5.768, 14.961], [4.902, 5.625, 16.299], [0.113, 3.939, 16.706], [10.366, 8.59, 16.804], [5.154, 5.335, 18.614], [1.979, 8.193, 16.026], [6.971, 7.791, 20.389], [2.04, 7.978, 18.359], [6.753, 4.24, 16.77], [3.52, 2.512, 20.408], [1.926, 3.851, 15.375], [8.716, 2.92, 18.393]]}, "notes_on_the_results": {"known_limit": "Where our DFT code holds a lanthanide's 4f shell in the core, it uses pslibrary's PAW files with an added f projector. That projector was set by agreement with VASP, so a repeat in VASP isn't wholly independent. "}, "run_times": ["melt and quench of 2 cells with the learned potential PET-MAD, 64 runs (164 atoms): 2,774 to 5,912 s each on 4 vCPUs (AMD EPYC, Intel Xeon).", "r²SCAN relaxation in our DFT code, 128 runs (164 atoms): 111 to 2,070 s each on 16 vCPUs (AMD EPYC, Intel Xeon).", "HSE06 single point in our DFT code, 4 runs (164 atoms): 469 to 1,177 s each on 16 vCPUs (AMD EPYC, Intel Xeon)."]}